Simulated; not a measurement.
{"formula": "Li3Ag3P2S8", "space_group": "P1", "property": "relaxed structure and formation energy", "method": {"name": "r²SCAN", "program": "dft", "known_error": "On compounds other than oxides and halides in our tests, it missed measured formation enthalpies by 0.06 eV per atom and volumes by 1.6% on average. Its competing phases and elements may have used any of our builds. Put on one zero, their energies agreed within 0.13 meV per atom in nine of ten, but about one magnetic run in fifty ended in another state."}, "notes": ["A learned potential took the relaxation's first steps, and DFT finished it. No distortion of lower symmetry was looked for, except any that an order of spins or orbitals brings, so the crystal may be unstable against one.", "The hull is built from a list of measured and predicted phases of these elements, in the same method. Most of those were relaxed by a learned potential and then loosely by DFT, which in a few left the potential's cell as it was.", "In our tests the cohesive energies of 22 transition metals missed by 0.4 eV per atom on average, and a compound carries its elements' errors in proportion.", "A label such as Li1 counts that element's sites, in the structure's order.", "The formation energy is relative to bcc Li, fcc Ag, black P (measured enthalpies usually start from red P or else from white P, which lies higher) and orthorhombic S₈.", "Our list of phases has no other structure of this formula, so none was compared.", "r²SCAN puts Cu's and Ag's filled d levels too high, so such a compound's gap is typically 0.6 to 1.1 eV too narrow, and can close."], "values": {"formation_energy_eV_per_atom": -0.678, "energy_above_hull_meV_per_atom": 1, "cohesive_energy_eV_per_atom": 3.41, "band_gap_eV": 2.56, "gap_is_direct": true, "least_direct_gap_eV": 2.56, "density_g_per_cm3": 3.36, "volume_Å3_per_atom": 20.49, "magnetic_order": "none", "dimensions_of_bonding": 3, "is_polar": true, "nearest_neighbours_Å": {"P–S": 2.05, "Li–S": 2.4, "Ag–S": 2.5}, "neighbours": {"Li1, Li2 and Li3": "4 S at 2.40 to 2.47 Å [LiS₄ tetrahedron, angles 102 to 116°]", "Ag1 and Ag3": "4 S at 2.55 to 2.61 Å [AgS₄ tetrahedron, angles 105 to 114°]", "Ag2": "4 S at 2.50 to 2.58 Å [AgS₄ tetrahedron, angles 100 to 117°]", "P1 and P2": "4 S at 2.05 to 2.06 Å", "S1, S2, S4 and S8": "1 P at 2.05 to 2.06 Å, 1 Li at 2.40 to 2.47 Å and 2 Ag at 2.50 to 2.61 Å", "S3, S5, S6 and S7": "1 P at 2.05 to 2.06 Å, 2 Li at 2.41 to 2.47 Å and 1 Ag at 2.55 to 2.61 Å"}, "shortest_distances_of_other_pairs_Å": {"Li–Ag": 3.59, "Ag–Ag": 3.64, "Li–Li": 3.77}, "lowest_mixture_of_other_formulas": [{"formula": "Li2AgPS4", "space_group": "Pmn2_1", "share_of_atoms": 0.75, "formation_energy_eV_per_atom": -0.816, "structure_is_by_analogy": true}, {"formula": "Ag3PS4", "space_group": "Pmn2_1", "share_of_atoms": 0.25, "formation_energy_eV_per_atom": -0.266, "structure_is_from": "the Materials Project"}], "energy_above_that_mixture_meV_per_atom": 1}, "structure": {"cell": {"a": 6.412, "b": 6.635, "c": 7.706, "alpha": 89.82, "beta": 89.88, "gamma": 89.76}, "sites": [["Li", "1a", 0, 0, 0], ["Li", "1a", 0.0028, 0.9939, 0.4897], ["Li", "1a", 0.5059, 0.6223, 0.5012], ["Ag", "1a", 0.5, 0.1545, 0.2443], ["Ag", "1a", 0.5162, 0.6159, 0.9873], ["Ag", "1a", 0.989, 0.4504, 0.7387], ["P", "1a", -0.0012, 0.4931, 0.247], ["P", "1a", 0.4929, 0.1185, 0.7418], ["S", "1a", 0.3178, 0.5007, 0.2548], ["S", "1a", 0.3797, 0.9804, 0.9618], ["S", "1a", 0.3827, 0.9696, 0.527], ["S", "1a", 0.3876, 0.4108, 0.735], ["S", "1a", 0.8131, 0.1043, 0.7438], ["S", "1a", 0.882, 0.6424, 0.4602], ["S", "1a", 0.8946, 0.2008, 0.246], ["S", "1a", 0.9026, 0.6414, 0.0253]], "relaxed_in": "r²SCAN", "before_relaxation": {"source": "a guess, made by putting other elements into another crystal's structure, and relaxing or resizing it with learned potentials", "space_group": "P1", "cell": {"a": 6.417, "b": 6.554, "c": 7.812, "alpha": 89.63, "beta": 89.74, "gamma": 89.67}, "sites": [["Li", "1a", 0, 0, 0], ["Li", "1a", 0.0042, 0.9906, 0.4942], ["Li", "1a", 0.5095, 0.6231, 0.4979], ["Ag", "1a", 0.505, 0.1515, 0.2433], ["Ag", "1a", 0.5174, 0.6148, 0.9893], ["Ag", "1a", 0.9959, 0.4506, 0.7452], ["P", "1a", 0.003, 0.4901, 0.2501], ["P", "1a", 0.4954, 0.1199, 0.742], ["S", "1a", 0.3216, 0.5013, 0.2562], ["S", "1a", 0.3796, 0.9842, 0.9607], ["S", "1a", 0.3849, 0.9717, 0.5299], ["S", "1a", 0.3943, 0.4175, 0.7347], ["S", "1a", 0.8153, 0.101, 0.7448], ["S", "1a", 0.8857, 0.6381, 0.4617], ["S", "1a", 0.9019, 0.1932, 0.2486], ["S", "1a", 0.9045, 0.6387, 0.0308]]}}, "notes_on_the_results": {"notes": ["Through their 4 S, Li1 and Li3 each share corners with 2 Li (Li–S–Li 103 to 112°), 6 Ag and 4 P. Through its 4 S, Li2 shares corners with 4 Li (Li–S–Li 103 to 112°), 4 Ag and 4 P. Through their 4 S, Ag1 and Ag3 each share corners with 6 Li, 2 Ag (Ag–S–Ag 91 to 105°) and 4 P. Through its 4 S, Ag2 shares corners with 4 Li, 4 Ag (Ag–S–Ag 91 to 105°) and 4 P. Through its 4 S, each P shares corners with 6 Li and 6 Ag.", "The relaxed crystal is itself among the listed phases, one built by analogy with a form of Ag₃Cu₃P₂S₈.", "No moments survive from a start with parallel spins.", "The band gap is direct, at Γ."]}, "run_times": {"relaxation_and_ground_state": ["The learned potential PET-MAD, first guess at the structure, which DFT may not use (16 atoms): 20 s on 4 vCPUs (AMD EPYC).", "r²SCAN single point, 2 runs (16 atoms): 9 s (108 k-points) and 22 s (36 k-points, spin-polarised) on 16 vCPUs.", "r²SCAN relaxation (16 atoms, 36 k-points, 5 steps): 21 s on 16 vCPUs (Intel Xeon).", "r²SCAN single point with band energies, 2 runs (16 atoms, 36 k-points): 24 s (bands at 29 k-points) and 27 s (bands at 110 k-points) on 16 vCPUs (Intel Xeon).", "Together these used 29 vCPU-minutes."]}}